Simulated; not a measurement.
{"formula": "Sr5Pt2Au", "space_group": "I4/mcm", "property": "Mössbauer parameters", "of": {"nucleus": "197Au"}, "method": {"name": "r²SCAN", "program": "dft", "known_error": "Those of linear gold(I) were 11 to 38% too small, and those of square-planar gold(III) up to 1.9 mm/s off, most of all where the measured one is near zero."}, "notes": ["Spin–orbit coupling is left out, which can move the gradients at and beside Pt and Au. In our tests it moved some heavy elements' by next to nothing, and Bi's in Bi₂Se₃ by over half.", "The line was fitted to shifts from −1.47 to +2.45 mm/s, so one outside that range may be further off."], "structure": {"cell": {"a": 8.112, "c": 15.229}, "sites": [["Sr", "4c", 0, 0, 0], ["Sr", "16l", 0.1721, 0.6721, 0.1362], ["Pt", "8h", 0.3776, 0.8776, 0], ["Au", "4a", 0, 0, 0.25]], "relaxed_in": "r²SCAN", "starting_structure": "a calculated one from the Alexandria database"}, "values": {"sites": {"Au": {"isomer_shift_mm_per_s": null, "quadrupole_splitting_mm_per_s": -1.5, "Vzz_1e21_V_per_m2": -14.1, "asymmetry": 0, "Vzz_axis": "along c (towards a neighbouring Sr)"}}}, "ground_state": {"method": "r²SCAN", "program": "dft", "energy_above_hull_meV_per_atom": 0, "magnetic_order": "none"}, "notes_on_the_results": {"notes": ["The parameters are for atoms at rest. Velocities are for the γ ray of 77.3 keV. The splitting has the sign of eQVzz, for the ground level's tabulated quadrupole moment Q of +547 mb (Stone, IAEA, INDC(NDS)-0833, 2021).", "At Au the isomer shift comes out as +5.88 mm/s.", "By Löwdin's projections in the DFT code, Au's d orbitals hold 9.71 electrons, and dxy + dx²−y² − (dxz + dyz)/2 − dz² is +0.01, with z along the axis of Vzz. These counts move charge from anions to cations, so they compare only between sites with like neighbours, and to about 0.03 electron. A positive imbalance makes Vzz more positive, but uneven p orbitals, which aren't counted, often outweigh it.", "The isomer shift is against a source in Pt, from the density at the nucleus by a straight line that is fitted to the measured shifts of 12 sites. It misses those by nearly a fifth of their range, so the shift isn't given as a value."]}, "run_times": {"this_property": ["r²SCAN single point with electric field gradients (16 atoms, 432 k-points): 80 s on 4 vCPUs (Intel Xeon).", "r²SCAN single point with electric field gradients on a coarser k-mesh as a check (16 atoms, 200 k-points): 81 s on 4 vCPUs (Intel Xeon).", "r²SCAN single point (16 atoms, 200 k-points): 17 s on 16 vCPUs (AMD EPYC).", "Together these used 15 vCPU-minutes."]}}